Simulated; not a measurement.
{"formula": "Ra3InS4Cl", "space_group": "I4/mcm", "property": "relaxed structure and formation energy", "method": {"name": "r²SCAN+rVV10", "program": "dft", "known_error": "On compounds with a large volume per atom in our tests, it missed measured formation enthalpies by 0.06 eV per atom and volumes by 1.7% on average."}, "notes": ["A learned potential took the relaxation's first steps, and DFT finished it. No distortion of lower symmetry was looked for, except any that an order of spins or orbitals brings, so the crystal may be unstable against one.", "The values with spin–orbit coupling rest on a further run, with no atom moved. All the others leave it out.", "The hull is built from a list of measured and predicted phases of these elements, in the same method. Most of those were relaxed by a learned potential and then loosely by DFT, which in a few left the potential's cell as it was.", "A label such as Ra1 counts that element's sites, in the structure's order.", "The formation energy is relative to bcc Ra, fcc In, orthorhombic S₈ and Cl₂ molecules.", "Our list of phases has no other structure of this formula, so none was compared.", "Nearly all the compounds of Ra from which the hull is built are copies of like elements' compounds, so a missing competing phase is likelier than usual.", "Radium has no stable isotope, so this crystal is radioactive.", "The gap in r²SCAN+rVV10 is typically 20 to 30% too narrow, by our tests."], "values": {"formation_energy_eV_per_atom": -2.076, "energy_above_hull_meV_per_atom": 0, "cohesive_energy_eV_per_atom": 4.44, "band_gap_eV": 3.36, "gap_is_direct": true, "least_direct_gap_eV": 3.36, "density_g_per_cm3": 5.93, "volume_Å3_per_atom": 29.77, "magnetic_order": "none", "formation_energy_with_spin_orbit_eV_per_atom": -2.074, "band_gap_with_spin_orbit_eV": 3.32, "least_direct_gap_with_spin_orbit_eV": 3.32, "dimensions_of_bonding": 3, "is_polar": false, "nearest_neighbours_Å": {"In–S": 2.45, "Ra–S": 3.11, "Ra–Cl": 3.24}, "neighbours": {"Ra1": "8 S at 3.58 Å and 2 Cl at 3.65 Å", "Ra2": "6 S (2 at 3.11 and 4 at 3.40 Å) and 2 Cl at 3.24 Å", "In": "4 S at 2.45 Å [InS₄ tetrahedron, angles 102 to 113°]", "S": "1 In at 2.45 Å and 5 Ra (1 at 3.11, 2 at 3.40 and 2 at 3.58 Å)", "Cl": "6 Ra (4 at 3.24 and 2 at 3.65 Å)"}, "shortest_distances_of_other_pairs_Å": {"Ra–Ra": 3.74}, "lowest_mixture_of_other_formulas": [{"formula": "Ra2In2S5", "space_group": "Pbca", "share_of_atoms": 0.5, "formation_energy_eV_per_atom": -1.552, "structure_is_by_analogy": true}, {"formula": "RaS", "space_group": "Fm-3m", "share_of_atoms": 0.333, "formation_energy_eV_per_atom": -2.289, "structure_is_by_analogy": true}, {"formula": "RaCl2", "space_group": "Pnma", "share_of_atoms": 0.167, "formation_energy_eV_per_atom": -2.971, "structure_is_by_analogy": true}], "energy_above_that_mixture_meV_per_atom": -43}, "structure": {"cell": {"a": 8.571, "c": 14.588}, "sites": [["Ra", "4a", 0, 0, 0.25], ["Ra", "8h", 0.1544, 0.6544, 0], ["In", "4b", 0, 0.5, 0.25], ["S", "16l", 0.1568, 0.6568, 0.3558], ["Cl", "4c", 0, 0, 0]], "relaxed_in": "r²SCAN+rVV10", "before_relaxation": {"source": "a guess, made by putting other elements into another crystal's structure, with its cell estimated from like compounds, by learned potentials and a fit to DFT's volumes", "space_group": "I4/mcm", "cell": {"a": 8.674, "c": 14.773}, "sites": [["Ra", "4a", 0, 0, 0.25], ["Ra", "8h", 0.1561, 0.6561, 0], ["In", "4b", 0, 0.5, 0.25], ["S", "16l", 0.1563, 0.6563, 0.3543], ["Cl", "4c", 0, 0, 0]]}}, "notes_on_the_results": {"notes": ["Through its 8 S and 2 Cl, Ra1 shares faces with 8 Ra, edges with 4 Ra and 4 In, and corners with 10 Ra. Through its 6 S and 2 Cl, Ra2 shares faces with 9 Ra, edges with 2 In, and corners with 6 Ra and 2 In. Through its 4 S, In shares edges with 8 Ra, and corners with 4 Ra.", "The relaxed crystal is itself among the listed phases, one built by analogy with a form of Ba₃InS₄Cl.", "No moments survive from a start with parallel spins.", "The band gap is direct, at Γ."]}, "run_times": {"relaxation_and_ground_state": ["The learned potential PET-MAD, first guess at the structure, which DFT may not use (18 atoms): 14 s on 4 vCPUs (AMD EPYC).", "r²SCAN+rVV10 single point, 3 runs (18 atoms): from 45 s (16 k-points) to 2.0 min (16 k-points, spin-polarised) on 4 vCPUs (Intel Xeon), summing to 3.7 min.", "r²SCAN+rVV10 relaxation (18 atoms, 16 k-points, 7 steps): 3.9 min on 4 vCPUs (Intel Xeon).", "r²SCAN+rVV10 single point with band energies (18 atoms, 16 k-points, bands at 37 k-points): 31 s on 16 vCPUs (Intel Xeon).", "r²SCAN+rVV10 single point with band energies (18 atoms, 16 k-points, bands at 3 k-points): 47 s on 4 vCPUs (Intel Xeon).", "r²SCAN+rVV10+SOC single point with band energies (18 atoms, 16 k-points, bands at 7 k-points): 2.4 min on 16 vCPUs (Intel Xeon).", "Together these used 81 vCPU-minutes."]}}